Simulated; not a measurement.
{"conductor": "CoSi2 (fluorite)", "boundary": "Σ11 (113)[1-10] symmetric tilt boundary", "disorientation_deg": 50.5, "guest": "S in place of Si", "series": ["The resistance that guests add to the Σ11 (113)[1-10] symmetric tilt boundary of CoSi2 (fluorite)", "The resistance that S adds to conductors' grain boundaries"], "method": "Landauer transmission at zero bias between two semi-infinite perfect crystals, from plane-wave PAW DFT in our DFT code, in r²SCAN, PBEsol and LAK (the meta-GGA of Lebeda, Aschebrock and Kümmel), all on one structure. The junction's potential comes from a slab of 181 atoms, with about 15 Å or more of each crystal, k-points that span 38 Å or more, a Gaussian smearing of 0.1 eV and no search for lower electronic states. Each crystal's potential comes from a bulk run of its own. The plane waves fade out smoothly around 510 eV in r²SCAN, 390 eV in PBEsol and 570 eV in LAK. The conductance per area, G, is averaged over the electrons' energies at 300 K, with the atoms at rest, and is summed over 391 inequivalent k-points in r²SCAN, which the program refined. With G₁ and G₂ the perfect crystals' ballistic conductances, the specific resistance is 1/G − (1/G₁ + 1/G₂)/2, a formula that takes the arriving electrons' directions to be randomised. 1 fΩ m² is 10⁻¹⁵ Ω m². Those sizes and methods are of the cell with 2.13 guests per nm². The clean boundary has the same cutoffs, in its own repeat.", "structure_found_by": "The clean boundary is flat, ordered and at 0 K. 2,272 trials on interatomic potentials, ranked by the learned potential PET-MAD, proposed its forms, at the crystal's own composition. r²SCAN relaxed the best in a periodic bicrystal, whose boundaries are about 12 Å apart, and this is the lowest that ended soundly, or the simplest that ties with it. It was then set between two perfect crystals at r²SCAN's lattice, which were held at the offset of that bicrystal's grains, and r²SCAN relaxed the 18 Å between them again, in a slab with about 7 Å or more of each. At 1.07 guests per nm², a learned potential proposed the guest's sites, r²SCAN relaxed 9 of them, and the lowest sound one was taken. Each denser cell starts from that site in a smaller repeat, with no new search, so it needn't be the lowest form at its coverage, and whether it would form wasn't calculated. Every cell was relaxed as a bicrystal with guests at one of its two boundaries, whose grains could part and slide, and then between perfect crystals as the clean one was. The guests are an ordered array, and not a random one. The dilute guest had no moment over 0.1 μB, so no cell has spin.", "tests": "On 15 ordered grain boundaries in 11 conductors, 25 Å of each crystal in the slab changed the resistance by at most 0.5%. Relaxing a region about 10 Å thicker around each of those boundaries changed its resistance by at most 2%. As a second code, SIESTA with TBtrans repeated 200 of our smaller ordered boundaries in PBEsol, on the same structures and by the same formula. Of those, 95 had a guest, and 183 were drawn at random. It gave no result on 2 more. Our DFT code's whole resistance differed from SIESTA's by a median 1.3%, and by at most 20%. In seven null tests, in which the guest was the host's own atom in a shaken supercell, the resistance came within 1.5% of the clean boundary's, and our margin for a real change is twice that. Without the refined run, what the guests add in the main method moved by a median 0.2% of the clean boundary's resistance, and by at most 3%, in 51 cells of 19 cases. A null test at copper's coherent twin was then 3.6% off, so without that run the margin is 7% at a boundary that reflects under a tenth.", "lab_check": "We found no usable measurement of what a known amount of an impurity adds to a boundary's resistance. On elemental metals' clean boundaries this method missed its lab check, as in earlier studies, since real polycrystals resisted up to several times as much.", "the_dilute_site": {"about": "In r²SCAN, PBEsol and RPBE, on r²SCAN's structures, scaled to each method's lattice, at a fixed length and at 0 K. A negative energy favours the boundary over the guest's lowest such site in the bulk. In 20 tests, twice the area moved such an energy by about 0.04 eV on average (3 to 6% of the mean size), and by 0.2 eV at most. The lab check above isn't of these energies.", "sort": "in place of Si", "distance_from_the_boundary's_plane_A": 1.07}, "by_coverage": [{"guests_per_nm2": 1.07, "guests'_spacing_along_their_rows_and_between_those_A": [8.4, 11.1], "doubts": ["Some of these results are doubtful; see the notes after them."], "results": {"r²SCAN": {"specific_resistance_fOhm_m2": 2.34, "conductance_per_fOhm_m2": 0.2786, "perfect_crystal's_ballistic_conductance_per_fOhm_m2": 0.802, "percent_of_channels_reflected": 65.2, "program's_estimate_of_the_k_sum's_error_in_the_conductance_percent": 0.6}, "PBEsol": {"specific_resistance_fOhm_m2": 2.19, "conductance_per_fOhm_m2": 0.2923, "perfect_crystal's_ballistic_conductance_per_fOhm_m2": 0.811, "percent_of_channels_reflected": 63.9, "program's_estimate_of_the_k_sum's_error_in_the_conductance_percent": 0.5}, "LAK": {"specific_resistance_fOhm_m2": 2.46, "conductance_per_fOhm_m2": 0.2688, "perfect_crystal's_ballistic_conductance_per_fOhm_m2": 0.794, "percent_of_channels_reflected": 66.1, "program's_estimate_of_the_k_sum's_error_in_the_conductance_percent": 0.6}}, "clean_boundary's_specific_resistance_fOhm_m2": {"r²SCAN": 1.99, "PBEsol": 1.87, "LAK": 2.06}, "added_resistance_fOhm_m2": {"r²SCAN": 0.36, "PBEsol": 0.32, "LAK": 0.4}, "added_as_percent_of_the_clean": {"r²SCAN": 18, "PBEsol": 17, "LAK": 19}, "agreement": "All 3 methods with a value have it raise the resistance, by 17% to 19%.", "in_r²SCAN": {"guest's_neighbours_within_1.25_times_its_shortest_bonds_A": {"Co": [2.15, 2.15, 2.3], "Si": [2.17, 2.56, 2.63, 2.66]}, "widening_over_the_clean_boundary_A": -0.01, "grains'_slide_from_the_start_A": 0.02, "largest_change_in_a_distance_under_3.5_A_from_the_start_A": 0.02, "guest's_Bader_charge_e": "left out, as the program doubted its basins"}, "notes_on_the_results": {"doubts": ["In r²SCAN and PBEsol and LAK this cell or the clean one lacks the second, refined self-consistent run, so their difference is less sure."]}}, {"guests_per_nm2": 2.13, "guests'_spacing_along_their_rows_and_between_those_A": [6.5, 7.2], "doubts": ["Some of these results are doubtful; see the notes after them."], "results": {"r²SCAN": {"specific_resistance_fOhm_m2": 2.8, "conductance_per_fOhm_m2": 0.2474, "perfect_crystal's_ballistic_conductance_per_fOhm_m2": 0.802, "percent_of_channels_reflected": 69.2, "program's_estimate_of_the_k_sum's_error_in_the_conductance_percent": 0.6}, "PBEsol": {"specific_resistance_fOhm_m2": 2.55, "conductance_per_fOhm_m2": 0.2644, "perfect_crystal's_ballistic_conductance_per_fOhm_m2": 0.81, "percent_of_channels_reflected": 67.3, "program's_estimate_of_the_k_sum's_error_in_the_conductance_percent": 0.6}, "LAK": {"specific_resistance_fOhm_m2": 2.98, "conductance_per_fOhm_m2": 0.2362, "perfect_crystal's_ballistic_conductance_per_fOhm_m2": 0.796, "percent_of_channels_reflected": 70.3, "program's_estimate_of_the_k_sum's_error_in_the_conductance_percent": 0.6}}, "clean_boundary's_specific_resistance_fOhm_m2": {"r²SCAN": 1.99, "PBEsol": 1.87, "LAK": 2.06}, "added_resistance_fOhm_m2": {"r²SCAN": 0.81, "PBEsol": 0.67, "LAK": 0.92}, "added_as_percent_of_the_clean": {"r²SCAN": 41, "PBEsol": 36, "LAK": 44}, "agreement": "All 3 methods with a value have it raise the resistance, by 36% to 44%.", "in_r²SCAN": {"guest's_neighbours_within_1.25_times_its_shortest_bonds_A": {"Co": [2.16, 2.16, 2.29], "Si": [2.18, 2.57, 2.6, 2.67]}, "widening_over_the_clean_boundary_A": -0.02, "grains'_slide_from_the_start_A": 0.07, "largest_change_in_a_distance_under_3.5_A_from_the_start_A": 0.11, "guest's_Bader_charge_e": "left out, as the program doubted its basins"}, "notes_on_the_results": {"doubts": ["In r²SCAN and PBEsol and LAK this cell or the clean one lacks the second, refined self-consistent run, so their difference is less sure."]}}], "the_boundary": {"about": "In r²SCAN, for the clean boundary in the periodic bicrystal. A bond joins unlike atoms within 2.88 Å. An atom is disturbed if its neighbours lie, as a root mean square, over a tenth of the shortest bond from their places in either grain.", "lattice_constants_A": [5.316, 5.316, 5.316], "energy_J_m2": 1.024, "excess_volume_A3_per_A2": 0.06, "repeat's_area_A2": 46.9, "the_boundary's_plane_is": "no mirror or glide plane", "disturbed_atoms_per_nm2": 44.8, "net_bonds_missing_per_nm2": -2.1, "shortest_distances_A": {"bicrystal": {"Co–Co": 2.54, "Co–Si": 2.19, "Si–Si": 2.24}, "bulk": {"Co–Co": 3.76, "Co–Si": 2.3, "Si–Si": 2.66}}}, "structure_at_2.13_guests_per_nm2": {"guest's_place_among_the_atoms_between_counted_from_0": 37, "repeat_in_the_plane_A": [[7.5173, 0.0, 0.0], [1.8793, 6.233, 0.0]], "lower_crystal": {"fills_the_heights_below_A": 2.795, "vectors_A": [[-3.7587, 0.0, 0.0], [1.8793, -6.233, 0.0], [1.8793, -2.8332, 1.6027]], "atoms_A": [["Co", 1.88, 0.631, 0.39], ["Si", 1.88, 1.764, 2.394], ["Si", 1.88, 4.031, 6.401]]}, "atoms_between_A": [["Si", 3.76, 3.462, 3.202], ["Si", 7.517, 3.46, 3.198], ["Co", 7.517, 1.19, 3.591], ["Co", 3.761, 1.192, 3.59], ["Si", 5.639, 5.158, 4.003], ["Si", 1.879, 5.159, 4.003], ["Si", 5.639, 0.624, 4.789], ["Si", 1.88, 0.617, 4.774], ["Co", 3.76, 4.591, 5.221], ["Co", 7.517, 4.59, 5.216], ["Si", 7.514, 2.321, 5.589], ["Si", 3.762, 2.319, 5.593], ["Si", 1.879, 4.031, 6.415], ["Si", 5.639, 4.035, 6.428], ["Co", 1.878, 1.732, 6.774], ["Co", 5.639, 1.746, 6.796], ["Si", 7.526, 5.711, 7.21], ["Si", 3.754, 5.71, 7.224], ["Si", 7.517, 1.179, 7.983], ["Si", 3.76, 1.176, 7.985], ["Co", 1.876, 5.153, 8.484], ["Co", 5.645, 5.166, 8.492], ["Si", 1.885, 2.842, 8.693], ["Si", 5.632, 2.88, 8.75], ["Si", 7.448, 4.59, 9.651], ["Si", 3.844, 4.581, 9.676], ["Co", 7.52, 2.32, 10.059], ["Co", 3.76, 2.256, 10.063], ["Si", 7.485, 0.045, 10.455], ["Si", 5.664, 6.126, 10.594], ["Co", 1.885, 4.016, 10.743], ["Si", 1.88, 1.507, 10.938], ["Si", 5.644, 1.691, 10.999], ["Co", 3.675, 5.552, 12.007], ["Co", 7.606, 5.631, 12.06], ["Si", 3.509, 3.213, 12.121], ["Si", 7.78, 3.262, 12.127], ["S", 5.684, 1.407, 13.156], ["Si", 1.882, 1.376, 13.193], ["Si", 5.578, 5.874, 13.427], ["Si", 1.945, 5.954, 13.573], ["Co", 3.821, 2.017, 14.06], ["Co", 7.502, 2.116, 14.083], ["Si", 7.514, 4.401, 14.368], ["Si", 3.786, 4.312, 14.399], ["Si", 1.898, 2.655, 15.335], ["Si", 5.655, 2.705, 15.406], ["Co", 5.649, 4.963, 15.533], ["Co", 1.896, 4.924, 15.547], ["Si", 7.527, 0.955, 16.1], ["Si", 3.78, 0.957, 16.114], ["Si", 7.532, 5.497, 16.835], ["Si", 3.772, 5.498, 16.836], ["Co", 1.894, 1.525, 17.283], ["Co", 5.655, 1.526, 17.306], ["Si", 1.891, 3.818, 17.636], ["Si", 5.654, 3.834, 17.649], ["Si", 7.539, 2.109, 18.485], ["Si", 3.767, 2.108, 18.484], ["Co", 3.772, 4.379, 18.841], ["Co", 7.533, 4.38, 18.847], ["Si", 5.655, 0.403, 19.298], ["Si", 1.893, 0.407, 19.286], ["Si", 5.651, 4.946, 20.067], ["Si", 1.895, 4.946, 20.064], ["Co", 7.534, 0.977, 20.482], ["Co", 3.773, 0.976, 20.48], ["Si", 3.774, 3.249, 20.868], ["Si", 7.532, 3.25, 20.868]], "upper_crystal": {"fills_the_heights_above_A": 21.274, "vectors_A": [[3.7587, 0.0, 0.0], [-1.8793, 6.233, 0.0], [-1.8793, 2.8332, 1.6027]], "atoms_A": [["Co", 7.533, 5.516, 12.459], ["Si", 7.533, 4.383, 14.462], ["Si", 7.533, 2.116, 18.469]]}}, "run_times": ["r²SCAN relaxation between two leads, in our DFT code (121 atoms): 16 s on one H200.", "r²SCAN relaxation of a bicrystal and its third vector, in our DFT code, 2 runs (90 to 180 atoms): 51 to 93 s each on 32 vCPUs (AMD EPYC).", "r²SCAN relaxation of a bicrystal and its third vector, in our DFT code, 2 runs (90 to 180 atoms): 11 to 14 s each on one H200.", "r²SCAN relaxation between two leads, in our DFT code, 2 runs (121 to 242 atoms): 285 to 326 s each on 32 vCPUs (AMD EPYC, Intel Xeon).", "r²SCAN transmission in our DFT code, 2 runs (181 to 362 atoms): 119 to 374 s each on one H100.", "PBEsol transmission in our DFT code, 2 runs (181 to 362 atoms): 109 to 292 s each on one H100.", "LAK transmission in our DFT code, 2 runs (181 to 362 atoms): 132 to 419 s each on one H100.", "r²SCAN transmission in our DFT code (181 atoms): 1,387 s on 32 vCPUs (AMD EPYC).", "PBEsol transmission in our DFT code (181 atoms): 5,811 s on 32 vCPUs (Intel Xeon).", "LAK transmission in our DFT code (181 atoms): 3,809 s on 32 vCPUs (AMD EPYC)."]}